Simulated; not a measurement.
{"formula": "Cs3PbMn2Cl9", "space_group": "P-3m1", "property": "refractive index and optical absorption", "method": {"name": "r²SCAN+U+rVV10 by independent particles, moved to HSE06's gap, without excitons, local fields, phonons or spin–orbit coupling", "program": "dft", "known_error": "We have no test on magnets, and in our tests on 54 other crystals with direct gaps over 1.2 eV, it missed the refractive index measured below the gap by 3% on average."}, "notes": ["In a magnet one shift for all transitions is crude, and those within an ion's own shell, which colour many such crystals, are missing. If p, d or f levels of Pb form a band edge, spin–orbit coupling mixes them, which can brighten a weak or forbidden transition, though not one that parity forbids, and can shrink the spread between polarisations.", "Spin–orbit coupling, which is left out, narrows the band gap by an estimated 0.62 eV, and may move the onsets by as much.", "The onsets share the error of HSE06's gap. In our tests on 44 magnetic insulators of 3d metals, HSE06 missed the measured gap, mostly an edge of absorption, by 0.7 eV on average, and was usually too wide.", "The remaining notes are on the crystal's structure and ground state.", "In our tests on five chlorides and bromides, the gap in r²SCAN with a U was up to 1.5 eV too narrow.", "With spin–orbit coupling a gap in r²SCAN+U+rVV10 is usually too narrow, so it needn't be nearer the real one than the gap without.", "r²SCAN+U+rVV10 can choose the wrong magnetic order, or give one to a crystal that really has none."], "caution": "The crystal's structure or ground state is in some doubt; see the notes after the results.", "values": {"refractive_index_at_long_wavelengths": 1.83, "electronic_permittivity": 3.35, "refractive_index_at_589_nm": 1.87, "birefringence_at_long_wavelengths": 0.005, "birefringence_at_589_nm": 0.005, "abbe_number": 28, "onset_of_direct_absorption_at_1_per_μm_eV": 4.66, "onset_above_band_gap_eV": 0.27, "onset_of_direct_absorption_at_10_per_μm_eV": 4.8, "direct_absorption_at_589_nm_per_μm": 0, "efficiency_of_an_ideal_solar_cell_0.5_μm_thick_by_direct_absorption_percent": 0.0}, "structure": {"cell": {"a": 7.417, "c": 9.146}, "sites": [["Cs", "1a", 0, 0, 0], ["Cs", "2d", "1/3", "2/3", 0.3308], ["Pb", "1b", 0, 0, 0.5], ["Mn", "2d", "1/3", "2/3", 0.8475], ["Cl", "3e", 0.5, 0, 0], ["Cl", "6i", 0.1762, 0.8238, 0.6832]], "relaxed_in": "r²SCAN+U+rVV10 (U = 1.7 eV on Mn)", "starting_structure": "a calculated one from the Alexandria database"}, "ground_state": {"method": "r²SCAN+U+rVV10", "program": "dft", "energy_above_hull_meV_per_atom": 10, "magnetic_order": "antiferromagnetic"}, "notes_on_the_results": {"notes": ["Every transition is moved up by 0.67 eV, which makes the least direct gap 4.65 eV, as in HSE06. The band gap in HSE06 is 4.38 eV, and without phonons nothing is absorbed between the two.", "The transition across r²SCAN+U+rVV10's least direct gap, at H, is weak: its Kane energy 2|p|²/m is 0.78 eV, as a mean over polarisations (1.2 across c and 0.00 along c). The first transition at that point whose mean Kane energy is 1 eV or more lies 1.00 eV higher.", "Some polarisation reaches 1 per μm at 4.65 eV, and at 4.77 eV all of them do, a spread of 0.12 eV. By axis, it is first reached at 4.65 eV across c and 4.77 eV along c.", "Up to 12 eV, the mean ε₂, smoothed by 0.1 eV, has 6 peaks, of which the lowest in energy and the most prominent are 1.2 at 4.9 eV, 3.1 at 5.6 eV, 3.1 at 6.1 eV and 3.7 at 9.3 eV.", "The remaining notes are on the crystal's structure and ground state.", "In rougher runs, whose k-points may differ, another magnetic order lies only 1.5 meV per Mn above the one that is given, and has a gap in r²SCAN+U+rVV10 that is about 0.3 eV narrower."]}, "run_times": {"this_property": ["HSE06 single point with band energies (15 atoms, 18 k-points, bands at 3 k-points, spin-polarised): 82 s on 16 vCPUs (Intel Xeon).", "r²SCAN+U+rVV10 single point with independent-particle optics (15 atoms, 100 k-points, 154 bands, k·p interpolation between the k-points, spin-polarised): 77 s on 16 vCPUs (Intel Xeon).", "r²SCAN+U+rVV10 single point with independent-particle optics (15 atoms, 100 k-points, 1 k-point for the optics, 48 empty bands, spin-polarised): 96 s on 16 vCPUs (Intel Xeon).", "Together these used 68 vCPU-minutes."]}}